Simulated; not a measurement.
{"formula": "P4O10", "space_group": "I-43m", "property": "relaxed structure and ground state", "method": {"name": "PBEsol", "program": "dft", "in_general": "The crystal is relaxed with density functional theory in a plane-wave PAW code, using PBEsol, a GGA functional, with spin. DFT starts from a learned potential's guess (PET-MAD or PET-OMat) where that lies near the starting structure, and from the starting structure too where the guess goes far. A few collinear magnetic orders are tried wherever a moment survives, and the relaxation keeps the starting symmetry unless such an order lowers it. All this is at 0 K, for perfectly ordered crystals, without zero-point energy, spin–orbit coupling, a Hubbard U or long-range dispersion forces."}, "notes": ["Its formula, as written here, counts as 2 formula units."], "caution": "Some of these results are doubtful; see the notes after them.", "values": {"volume_Å3_per_atom": 18.11, "density_g_per_cm3": 1.86, "formation_energy_eV_per_atom": -2.012, "band_gap_eV": 5.75, "least_direct_gap_eV": 5.86, "magnetic_order": "none"}, "structure": {"cell": {"a": 7.974}, "sites": [["P", "8c", 0.125, 0.125, 0.125], ["O", "8c", 0.2297, 0.2297, 0.2297], ["O", "12e", 0.2228, 0, 0]], "relaxed_in": "PBEsol", "starting_structure": "a measured one from the Crystallography Open Database", "before_relaxation": {"space_group": "R3c", "cell": {"a": 10.229, "c": 13.526}, "sites": [["P", "6a", 0, 0, 0], ["P", "18b", 0.0152, 0.1641, 0.1688], ["O", "6a", 0, 0, 0.3883], ["O", "18b", 0.0169, 0.1468, 0.0515], ["O", "18b", 0.0275, 0.2974, 0.207], ["O", "18b", 0.1417, 0.0169, 0.7004]]}}, "measured": ["The calculation began from the structure of COD 2310555 (Cruickshank, Acta Crystallographica 17, 677, 1964)."], "notes_on_the_results": {"notes": ["Relaxed P₄O₁₀ (its formula unit is taken as P₂O₅): space group I-43m, 14 atoms in the primitive cell, 18.11 Å³ per atom, 1.86 g/cm³", "The crystal began in space group R3c with 28 atoms in the primitive cell, and ended within 0.03 Å of this higher symmetry.", "Neighbours: P has 4 O (1 at 1.45 and 3 at 1.61 Å). O1 has 1 P at 1.45 Å. O2 has 2 P at 1.61 Å (122° apart).", "The strongest bonds, judged by their lengths, form separate P₄O₁₀ groups, and the shortest contact between those is O–O at 3.07 Å.", "DFT ends in this structure both from the starting structure and from a learned potential's guess.", "Formation energy: −2.012 eV per atom, from black P (space group Cmce; measured enthalpies usually start from red P or else from white P, which lies higher) and O₂ molecules.", "Magnetism: no moments survive from a start with parallel spins.", "Band gap (PBEsol): 5.75 eV, indirect, from H to Γ. The least direct gap is 5.86 eV, at Γ."], "on_the_method": {"caveats": ["Its layers, chains or molecules are all but unbound in this functional, so its volume probably depends on where the relaxation stopped."]}}, "run_times": {"this_calculation": ["PBEsol single point, 3 runs (spin-polarised): from 13 s (14 atoms, 32 k-points) to 33 s (28 atoms, 3×3×3 k-mesh) on 4 vCPUs (Intel Xeon), summing to 78 s.", "PBEsol relaxation, 6 runs: from 4 s (14 atoms, 32 k-points, 2 steps) to 32 s (28 atoms, 3×3×3 k-mesh, 12 steps) on 4 vCPUs, summing to 2.1 min.", "PBEsol relaxation (28 atoms, 108 k-points, 2 steps): 10 s on 16 vCPUs (AMD EPYC).", "PBEsol single point with band energies, 2 runs (14 atoms, 32 k-points): 10 s (bands at 4 k-points) and 14 s (bands at 19 k-points) on 4 vCPUs (Intel Xeon).", "Together these used 18 vCPU-minutes."]}}